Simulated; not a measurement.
{"formula": "HfPtGa", "space_group": "P-62c", "property": "Bader charges", "method": {"name": "r²SCAN, with Bader's analysis of the density", "program": "our DFT code", "known_error": "In our tests on over 100 crystals, our DFT code's and VASP's mean charges of an element differed by 0.01 e in the median, and by about 0.3 e at most, in perchlorates, where our DFT code's match a calculation with all the electrons."}, "notes": ["Sites are numbered by element in the order of the structure's list, and are given only where an element's atoms differ by 0.05 e or more.", "A Bader charge is not an oxidation state: in a salt it's usually smaller, and in an alloy it also counts how the atoms share the space.", "Our own script averages the atoms' charges, and gives any maximum of the density on a bond between two like atoms of a non-metal or metalloid to those atoms.", "Electrons between the atoms, as in an electride, count as an atom's unless the density has a maximum there.", "The values leave out spin–orbit coupling."], "values": {"mean_charges_e": {"Hf": 1.82, "Pt": -1.94, "Ga": 0.12}, "charges_of_unlike_sites_e": {"Pt1": -1.7, "Pt2": -2.06}, "mean_basin_volumes_Å3": {"Hf": 13.3, "Pt": 23.6, "Ga": 14.7}}, "structure": {"cell": {"a": 7.125, "c": 7.042}, "sites": [["Hf", "6h", 0.0235, 0.4085, 0.25], ["Pt", "2b", 0, 0, 0.25], ["Pt", "4f", "1/3", "2/3", 0.5328], ["Ga", "6g", 0.7323, 0, 0]], "relaxed_in": "r²SCAN", "starting_structure": "a calculated one from the Materials Project"}, "ground_state": {"method": "r²SCAN", "program": "our DFT code", "energy_above_hull_meV_per_atom": 0, "magnetic_order": "none"}, "notes_on_the_results": {"notes": ["The remaining notes are on the crystal's structure and ground state.", "Spin–orbit coupling takes the ground state's density of states at the Fermi level from 0.34 to 0.26 per eV per atom."]}, "run_times": {"this_property": ["Our DFT code, r²SCAN single point with Bader charges (18 atoms, 7×7×7 k-mesh): 1.8 min on 4 vCPUs (AMD EPYC)."]}}